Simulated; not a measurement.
{"formula": "SrCu2GeSe4", "space_group": "Ama2", "property": "effective masses", "method": {"name": "r²SCAN without spin–orbit coupling or phonons, as the bare bands' conductivity masses, averaged over each edge's carriers at 300 K", "program": "The DFT code and BoltzTraP2 26.3.1"}, "notes": ["A carrier's mass is the harmonic mean over directions.", "The distance to the next band is the least at one k-point, among the states within 0.1 eV of the edge.", "Coordinates of k are in the reciprocal axes of the conventional cell.", "The remaining notes are on the crystal's structure and ground state.", "r²SCAN puts Cu's and Ag's filled d levels too high, so such a compound's gap is typically 0.6 to 1.1 eV too narrow, and can close."], "caution": "Some of these results are doubtful; see the notes after them.", "structure": {"cell": {"a": 10.763, "b": 10.816, "c": 6.57}, "sites": [["Sr", "4a", 0, 0, 0], ["Cu", "8c", 0.1301, 0.2189, 0.4054], ["Ge", "4b", 0.25, 0.3536, 0.903], ["Se", "4b", 0.25, 0.0522, 0.2451], ["Se", "4b", 0.25, 0.3934, 0.2587], ["Se", "8c", 0.0765, 0.2471, 0.7589]], "relaxed_in": "r²SCAN", "starting_structure": "a calculated one from the Materials Project"}, "values": {"electron_mass_mₑ": 0.59, "electron_masses_by_direction_mₑ": {"along a": 0.43, "along c": 0.52, "along b": 1.2}, "electron_density_of_states_mass_mₑ": 0.97, "effective_density_of_conduction_states_at_300_K_per_cm3": 2.4e+19, "conduction_bottom_at": "near k = (0, 0, 0.65)", "distance_to_the_next_conduction_band_eV": 0.49, "hole_mass_mₑ": 1.0, "hole_masses_by_direction_mₑ": {"along a": 0.44, "along c": 3.0, "along b": 3.9}, "hole_density_of_states_mass_mₑ": 1.8, "effective_density_of_valence_states_at_300_K_per_cm3": 6.1e+19, "valence_top_at": "zone-boundary point k = (0, 1, 0)", "distance_to_the_next_valence_band_eV": 0.24}, "ground_state": {"method": "r²SCAN", "program": "dft", "energy_above_hull_meV_per_atom": 12, "magnetic_order": "none"}, "notes_on_the_results": {"notes": ["The gap of these bands, 0.92 eV, is well under HSE06's with spin–orbit coupling, 1.70, so their edges may be other states than the real ones, or have other shapes."], "on_the_method": {"known_error": "These bands' gap is far from HSE06's, which our tests don't cover, and a light band's mass can then be off by a factor of two or more."}}, "run_times": {"this_property": ["r²SCAN single point with band energies, 6 runs (16 atoms, 75 k-points): from 18 s (bands at 32 k-points) to 75 s (bands at 320 k-points) on 16 vCPUs (AMD EPYC), summing to 5.4 min.", "r²SCAN single point with band energies (16 atoms, 75 k-points, bands at 1 k-point): 27 s on 4 vCPUs (AMD EPYC).", "BoltzTraP2, band interpolation and Boltzmann transport (16 atoms, 6 bands, 707 irreducible k-points): 22 s on 4 vCPUs (Intel Xeon).", "Together these used 90 vCPU-minutes."]}}